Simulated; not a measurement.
{"formula": "Sc6CO2N2", "space_group": "C2/m", "property": "relaxed structure and formation energy", "method": {"name": "r²SCAN", "program": "dft", "known_error": "On compounds other than oxides and halides in our tests, it missed measured formation enthalpies by 0.06 eV per atom and volumes by 1.6% on average. Its competing phases and elements may have used one too. Put on one zero, their energies agreed within 0.13 meV per atom in nine of ten, but about one magnetic run in fifty ended in another state."}, "notes": ["A learned potential took the relaxation's first steps, and DFT finished it. No distortion of lower symmetry was looked for, except any that an order of spins or orbitals brings, so the crystal may be unstable against one.", "The hull is built from a list of measured and predicted phases of these elements, in the same method. Most of those were relaxed by a learned potential and then loosely by DFT, which in a few left the potential's cell as it was.", "In our tests the cohesive energies of 22 transition metals missed by 0.4 eV per atom on average, and a compound carries its elements' errors in proportion.", "The states at the Fermi level are averaged over about 0.1 eV.", "A label such as Sc1 counts that element's sites, in the structure's order.", "The formation energy is relative to hcp Sc (ferromagnetic in r²SCAN, unlike the real metal; the moments lower that metal by about 40 meV per Sc atom), graphite, O₂ molecules and N₂ molecules.", "Our list of phases has no other structure of this formula, so none was compared."], "values": {"formation_energy_eV_per_atom": -2.198, "energy_above_hull_meV_per_atom": 13, "cohesive_energy_eV_per_atom": 6.47, "band_gap_eV": 0.0, "states_at_fermi_level_per_eV_per_atom": 0.28, "unenhanced_sommerfeld_coefficient_mJ_per_K2_per_mol_of_atoms": 0.65, "density_g_per_cm3": 4.08, "volume_Å3_per_atom": 12.66, "magnetic_order": "none", "dimensions_of_bonding": 3, "is_polar": false, "nearest_neighbours_Å": {"Sc–N": 2.18, "Sc–C": 2.19, "Sc–O": 2.27}, "neighbours": {"Sc1": "1 C at 2.19 Å, 2 N at 2.24 Å, 2 O at 2.29 Å and 12 Sc at 3.12 to 3.34 Å", "Sc2": "2 N at 2.18 and 2.26 Å, 1 C at 2.26 Å, 2 O at 2.27 and 2.28 Å and 12 Sc at 3.06 to 3.34 Å", "C": "6 Sc (2 at 2.19 and 4 at 2.26 Å)", "O": "6 Sc (2 at 2.27, 2 at 2.28 and 2 at 2.29 Å)", "N": "6 Sc (2 at 2.18, 2 at 2.24 and 2 at 2.26 Å)"}, "lowest_mixture_of_other_formulas": [{"formula": "Sc6CO2N3", "space_group": "C2/m", "share_of_atoms": 0.727, "formation_energy_eV_per_atom": -2.4, "structure_is_from": "Alexandria"}, {"formula": "Sc3CO2", "space_group": "Immm", "share_of_atoms": 0.182, "formation_energy_eV_per_atom": -2.558, "structure_is_from": "Alexandria"}, {"formula": "Sc", "share_of_atoms": 0.091}], "energy_above_that_mixture_meV_per_atom": 13}, "structure": {"cell": {"a": 5.544, "b": 9.63, "c": 5.532, "beta": 109.49}, "sites": [["Sc", "4i", 0.2477, 0, 0.7646], ["Sc", "8j", 0.2404, 0.1721, 0.2389], ["C", "2a", 0, 0, 0], ["O", "4h", 0, 0.1667, 0.5], ["N", "4g", 0, 0.333, 0]], "relaxed_in": "r²SCAN", "before_relaxation": {"source": "a calculated one from the Alexandria database", "space_group": "C2/m", "cell": {"a": 5.571, "b": 9.668, "c": 5.568, "beta": 109.51}, "sites": [["Sc", "4i", 0.2478, 0, 0.7654], ["Sc", "8j", 0.2406, 0.1719, 0.2385], ["C", "2a", 0, 0, 0], ["O", "4h", 0, 0.1669, 0.5], ["N", "4g", 0, 0.333, 0]]}}, "notes_on_the_results": {"notes": ["Through its 1 C, 2 O and 2 N, each Sc shares edges with 8 Sc, and corners with 9 Sc (Sc–N/O/C–Sc 94 to 180°).", "The relaxed crystal is itself among the listed phases, one from Alexandria.", "No lower state came from starting with parallel spins."]}, "run_times": {"relaxation_and_ground_state": ["The learned potential PET-MAD, first guess at the structure, which DFT may not use (11 atoms): 13 s on 4 vCPUs (AMD EPYC).", "r²SCAN single point, 2 runs (11 atoms): 14 s (4×4×4 k-mesh, spin-polarised) and 14 s (294 k-points, light settings) on 4 vCPUs (AMD EPYC).", "r²SCAN single point, 3 runs (11 atoms): from 7 s (294 k-points, spin-polarised, light settings) to 11 s (600 k-points) on 16 vCPUs (AMD EPYC), summing to 26 s.", "r²SCAN relaxation (11 atoms, 288 k-points, 5 steps): 11 s on 16 vCPUs (AMD EPYC).", "r²SCAN single point with band energies (11 atoms, 288 k-points, bands at 452 k-points): 17 s on 16 vCPUs (AMD EPYC).", "Together these used 17 vCPU-minutes."]}}